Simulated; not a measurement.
{"formula": "RbAuO", "space_group": "I4/mmm", "property": "Mössbauer parameters", "of": {"nucleus": "197Au"}, "method": {"name": "r²SCAN", "program": "dft", "known_error": "Those of linear gold(I) were 11 to 38% too small, and those of square-planar gold(III) up to 1.9 mm/s off, most of all where the measured one is near zero."}, "notes": ["Spin–orbit coupling is left out, which can move the gradients at and beside Au. In our tests it moved some heavy elements' by next to nothing, and Bi's in Bi₂Se₃ by over half.", "The line was fitted to shifts from −1.47 to +2.45 mm/s, so one outside that range may be further off.", "The remaining notes are on the crystal's structure and ground state.", "In our tests on compounds of Rh, Ir, Pd, Pt or Au with oxygen or a halogen, the gap in r²SCAN was typically 30 to 50% narrower than HSE06's, which may itself be too wide."], "structure": {"cell": {"a": 9.953, "c": 5.833}, "sites": [["Rb", "8i", 0.3063, 0, 0], ["Au", "8h", 0.3506, 0.3506, 0], ["O", "8j", 0.2116, 0.5, 0]], "relaxed_in": "r²SCAN", "starting_structure": "a calculated one from the Materials Project"}, "values": {"sites": {"Au": {"isomer_shift_mm_per_s": null, "quadrupole_splitting_mm_per_s": -4.64, "Vzz_1e21_V_per_m2": -43.5, "asymmetry": 0.15, "Vzz_axis": "at right angles to c (towards a neighbouring O)"}}}, "ground_state": {"method": "r²SCAN", "program": "dft", "energy_above_hull_meV_per_atom": 0, "magnetic_order": "none"}, "notes_on_the_results": {"notes": ["The parameters are for atoms at rest. Velocities are for the γ ray of 77.3 keV. The splitting has the sign of eQVzz, for the ground level's tabulated quadrupole moment Q of +547 mb (Stone, IAEA, INDC(NDS)-0833, 2021).", "At Au the isomer shift comes out as +3.34 mm/s.", "By Löwdin's projections in the DFT code, Au's d orbitals hold 9.54 electrons, and dxy + dx²−y² − (dxz + dyz)/2 − dz² is +0.43, with z along the axis of Vzz. These counts move charge from anions to cations, so they compare only between sites with like neighbours, and to about 0.03 electron. A positive imbalance makes Vzz more positive, but uneven p orbitals, which aren't counted, often outweigh it.", "The isomer shift is against a source in Pt, from the density at the nucleus by a straight line that is fitted to the measured shifts of 12 sites. It misses those by nearly a fifth of their range, so the shift isn't given as a value."]}, "run_times": {"this_property": ["r²SCAN single point with electric field gradients (12 atoms, 160 k-points): 13 s on 4 vCPUs (Intel Xeon).", "r²SCAN single point (12 atoms, 160 k-points): 18 s on 4 vCPUs (AMD EPYC).", "Together these used 2.1 vCPU-minutes."]}}